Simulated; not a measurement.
{"formula": "KCuInCl5", "space_group": "C2/c", "property": "electric field gradients and quadrupole couplings", "method": {"name": "r²SCAN+rVV10", "program": "dft", "known_error": "In our tests on 74 crystals, 83 quadrupole couplings of various elements lay typically 10% from the measured ones, and within 25% four times in five, though small ones can be far off."}, "notes": ["The gradients are for atoms at rest. Vzz is the tensor's principal value of largest size. A coupling is the size of eQVzz/h, for the isotope's tabulated quadrupole moment Q (Stone, IAEA, INDC(NDS)-0833, 2021). A site's number counts its element's sites in the structure's order.", "Spin–orbit coupling is left out, which can move the gradients at and beside In. In our tests it moved some heavy elements' by next to nothing, and Bi's in Bi₂Se₃ by over half.", "The remaining notes are on the crystal's structure and ground state.", "r²SCAN binds monovalent Cu in halides too weakly against divalent Cu and the metal, by 0.3 to 0.5 eV for each Cu atom in our tests against measurement. So it makes the real CuCl, CuBr and CuI unstable, and halides with less Cu too stable.", "r²SCAN+rVV10 puts Cu's and Ag's filled d levels too high, so such a compound's gap is typically 1 to 2 eV too narrow, and can close."], "caution": "Some of these results are doubtful; see the notes after them.", "structure": {"cell": {"a": 8.314, "b": 11.27, "c": 9.434, "beta": 111.74}, "sites": [["K", "4e", 0, 0.3567, 0.25], ["Cu", "4e", 0, 0.691, 0.25], ["In", "4a", 0, 0, 0], ["Cl", "4e", 0, 0.0839, 0.25], ["Cl", "8f", 0.1143, 0.2023, 0.6057], ["Cl", "8f", 0.1921, 0.4274, 0.9413]], "relaxed_in": "r²SCAN+rVV10", "starting_structure": "a calculated one from the Alexandria database"}, "values": {"sites": {"K": {"Vzz_1e21_V_per_m2": 2.3, "asymmetry": 0.3, "isotope": "39K", "quadrupole_coupling_size_MHz": 3.35, "highest_NQR_line_MHz": 1.7}, "Cu": {"Vzz_1e21_V_per_m2": 0.89, "asymmetry": 0.84, "Vzz_axis": "at 44° to its shortest bond (to Cl)", "isotope": "63Cu", "quadrupole_coupling_size_MHz": 4.73, "highest_NQR_line_MHz": 2.63}, "In": {"Vzz_1e21_V_per_m2": 3.63, "asymmetry": 0.25, "isotope": "115In", "quadrupole_coupling_size_MHz": 67.7, "highest_NQR_line_MHz": 11.2}, "Cl1": {"Vzz_1e21_V_per_m2": 14.0, "asymmetry": 0.54, "isotope": "35Cl", "quadrupole_coupling_size_MHz": 27.7, "highest_NQR_line_MHz": 14.5}, "Cl2": {"Vzz_1e21_V_per_m2": 12.3, "asymmetry": 0.44, "isotope": "35Cl", "quadrupole_coupling_size_MHz": 24.3, "highest_NQR_line_MHz": 12.5}, "Cl3": {"Vzz_1e21_V_per_m2": 13.4, "asymmetry": 0.35, "isotope": "35Cl", "quadrupole_coupling_size_MHz": 26.5, "highest_NQR_line_MHz": 13.5}}}, "ground_state": {"method": "r²SCAN+rVV10", "program": "dft", "energy_above_hull_meV_per_atom": 24, "magnetic_order": "none"}, "notes_on_the_results": {"notes": ["By Löwdin's projections, Cu's d orbitals hold 9.85 electrons, and dxy + dx²−y² − (dxz + dyz)/2 − dz² is +0.01, with z along the axis of Vzz. These counts move charge from anions to cations, so they compare only between sites with like neighbours, and to about 0.03 electron. A positive imbalance makes Vzz more positive, but uneven p orbitals, which aren't counted, often outweigh it.", "Where the asymmetry is near 1, Vzz's sign and axis say little."]}, "run_times": {"this_property": ["r²SCAN+rVV10 single point with electric field gradients (16 atoms, 96 k-points): 15 s on 16 vCPUs (Intel Xeon).", "r²SCAN+rVV10 single point (16 atoms, 96 k-points): 19 s on 16 vCPUs (Intel Xeon).", "Together these used 9.1 vCPU-minutes."]}}